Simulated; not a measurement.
{"guest": "Ta", "face": "Al(111)", "about": "Ta in place of Al, from the face inwards. That bears on whether it gathers at the face of a growing film of Al, or is buried in it.", "method": "Plane-wave PAW DFT in VASP 6.6.1, with its usual datasets at 450 eV. rev-vdW-DF2 made the structures, from the proposals of the learned potential PET-MAD. RPBE, BEEF-vdW and r²SCAN+rVV10 are single points on those, with all lengths scaled to each one's own lattice. The face is an ideal one, in a small cell with no other defect, and energies are electronic unless they say otherwise. The slab is Al42, 11.7 Å thick with its lowest 14 atoms held, in a cell of 0.49 nm² by 25.2 Å. Its k-mesh is 3×3 for structures and 7×7 for energies, which are extrapolated from a Gaussian smearing of 0.2 eV, and have a dipole correction. The slab's runs have no spin, and each state was tested for a magnet from one start in rev-vdW-DF2. Against rev-vdW-DF2's, lengths are +0.6% in RPBE, -0.4% in BEEF-vdW, -1.3% in r²SCAN+rVV10. The guest is counted from solid Ta, and the atom that it replaces from solid Al.", "search": "One Al atom was replaced in each of 3 of its planes. At each site, PET-MAD relaxed 32 starts up to 1.5 Å off the site, and DFT the lowest one or two that stayed within 2.4 Å of it and left the other atoms on theirs. Any structure in which whole planes of the film had slid was set aside, even if lower, since these values are for the unfaulted film. The guest may be lower between the atoms, on top of the face, or where a neighbour has filled the site, none of which is sought here, and nor is any barrier.", "known_errors": ["Our check against measurements, mostly quoted ones, had only lone atoms in pure metals, with no halogen and only two on a lattice site. It added the interstitials' zero-point energies. For the deepest H's energy against the enthalpy of solution in the bulk, in 14 cases (H), rev-vdW-DF2 was off by a mean 0.11 eV (24% of their mean size), and by 21% in the changes between them, which met our mark. The first figure is 42% in RPBE, 52% in BEEF-vdW and 23% in r²SCAN+rVV10. For the face's state against the deepest, beside the enthalpy of segregation, in 15 cases (C, S, Si and H), rev-vdW-DF2 was off by a mean 0.29 eV (23% of their mean size), and by 56% in the changes between them, which missed our mark. The first figure is 25% in RPBE, 25% in BEEF-vdW and 30% in r²SCAN+rVV10. Those on a lattice site were off by 0.70 eV (50%) and 0.75 eV (79%), against measurements that we had marked beforehand as weak.", "In random samples, the differences between a case's states and tops moved by a mean 0.01 eV (1% of their mean size) and at most 0.10 eV, in 174 cases, with two more k-points each way in rev-vdW-DF2. Lone atoms' formation energies then moved by a mean 0.01 eV (1% of their mean size) and at most 0.14 eV, in 171 cases. The Bader charges' grid wasn't tested.", "Our DFT code, a second code with its own datasets, differed on the energies between states and tops by a mean 0.02 eV (1% of their mean size) and at most 0.14 eV, in 122 cases, and in r²SCAN+rVV10 by a mean 0.02 eV (1% of their mean size) and at most 0.15 eV, in 122 cases. It didn't repeat the formation energies.", "On lattice sites, a larger slab moved those differences in rev-vdW-DF2 by a mean 0.11 eV (13% of their mean size) and at most 0.53 eV, in 18 cases, and the formation energies by a mean 0.09 eV (5% of their mean size) and at most 0.59 eV, in 20 cases.", "Between the atoms, a larger slab moved those differences in rev-vdW-DF2 by a mean 0.08 eV (4% of their mean size) and at most 0.37 eV, in 9 cases, and the formation energies by a mean 0.05 eV (4% of their mean size) and at most 0.20 eV, in 9 cases.", "With three times the starts, on the same potential, 1 of 119 states and 1 of 15 tops were new or over 0.05 eV lower."], "sites": [{"site_under_the_outermost_atoms_Å": 0.0, "the_guest_lies": "in the site", "formation_energy_eV": {"rev-vdW-DF2": 0.08, "RPBE": -0.03, "BEEF-vdW": -0.03, "r²SCAN+rVV10": -0.09, "range": "0.17 eV, of values near zero", "signs": "differ"}, "energy_over_that_at_4.7_Å_eV": {"rev-vdW-DF2": 0.91, "RPBE": 0.8, "BEEF-vdW": 0.84, "r²SCAN+rVV10": 0.86, "range": "0.11 eV, 13% of their mean size", "signs": "agree"}, "in_rev-vdW-DF2": {"move_off_the_site_Å": 0.24, "height_over_the_clean_face's_outermost_atoms_Å": -0.24, "nearest_neighbours_Å": {"Al": [2.72, 2.72, 2.72, 2.82, 2.82, 2.82, 2.84, 2.84, 2.84]}, "bader_charge_e": -0.73, "largest_move_of_a_film_atom_Å": 0.07, "it_and_its_neighbours_Å": "Ta 0.00 0.00 -0.24; Al -1.61 0.31 -2.41; Al 1.08 1.24 -2.41; Al 0.54 -1.55 -2.41; Al -2.12 1.84 0.00; Al -0.53 -2.76 0.00; Al 2.65 0.92 0.00; Al 2.15 -1.84 -0.01; Al 0.52 2.78 -0.01; Al -2.67 -0.94 0.00"}}, {"site_under_the_outermost_atoms_Å": 2.4, "the_guest_lies": "in the site", "formation_energy_eV": {"rev-vdW-DF2": -0.47, "RPBE": -0.49, "BEEF-vdW": -0.53, "r²SCAN+rVV10": -0.62, "range": "0.15 eV, 28% of their mean size", "signs": "agree"}, "energy_over_that_at_4.7_Å_eV": {"rev-vdW-DF2": 0.35, "RPBE": 0.34, "BEEF-vdW": 0.33, "r²SCAN+rVV10": 0.33, "range": "0.02 eV, 6% of their mean size", "signs": "agree"}, "in_rev-vdW-DF2": {"move_off_the_site_Å": 0.02, "height_over_the_clean_face's_outermost_atoms_Å": -2.37, "nearest_neighbours_Å": {"Al": [2.83, 2.83, 2.83, 2.85, 2.85, 2.85, 2.85, 2.85, 2.85, 2.9, 2.9, 2.91]}, "bader_charge_e": -0.54, "largest_move_of_a_film_atom_Å": 0.12, "it_and_its_neighbours_Å": "Ta 0.00 0.00 -2.37; Al 0.53 2.78 -2.43; Al 2.15 -1.85 -2.44; Al -2.68 -0.93 -2.44; Al -2.15 1.87 -2.36; Al -0.55 -2.80 -2.36; Al 2.69 0.93 -2.36; Al 0.49 -1.56 -4.71; Al 1.10 1.21 -4.71; Al -1.60 0.35 -4.71; Al -1.07 -1.21 0.04; Al 1.59 -0.31 0.04; Al -0.52 1.53 0.04"}}, {"site_under_the_outermost_atoms_Å": 4.7, "the_guest_lies": "in the site", "formation_energy_eV": {"rev-vdW-DF2": -0.83, "RPBE": -0.83, "BEEF-vdW": -0.86, "r²SCAN+rVV10": -0.95, "range": "0.12 eV, 14% of their mean size", "signs": "agree"}, "in_rev-vdW-DF2": {"move_off_the_site_Å": 0.07, "height_over_the_clean_face's_outermost_atoms_Å": -4.77, "nearest_neighbours_Å": {"Al": [2.82, 2.82, 2.82, 2.84, 2.84, 2.84, 2.84, 2.85, 2.85, 2.85, 2.85, 2.85]}, "bader_charge_e": -0.56, "largest_move_of_a_film_atom_Å": 0.09, "it_and_its_neighbours_Å": "Ta 0.00 0.00 -4.77; Al 1.57 -0.34 -2.46; Al -1.09 -1.19 -2.46; Al -0.50 1.54 -2.46; Al 2.69 0.93 -4.73; Al -0.54 -2.79 -4.73; Al -1.59 0.33 -7.10; Al -2.15 1.86 -4.73; Al -2.69 -0.92 -4.78; Al 2.15 -1.87 -4.78; Al 0.55 2.79 -4.78; Al 0.51 -1.54 -7.10; Al 1.08 1.22 -7.10"}}], "run_times": ["a search with the learned potential PET-MAD, 4 runs (42 atoms): 40 to 50 s each on 16 vCPUs (AMD EPYC).", "rev-vdW-DF2 single point on a slab in our DFT code, 4 runs (42 atoms): 24 to 120 s each on 16 vCPUs (Intel Xeon).", "r²SCAN+rVV10 single point on a slab in our DFT code, 4 runs (42 atoms): 27 to 175 s each on 16 vCPUs (Intel Xeon)."]}